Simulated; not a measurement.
{"formula": "HfCu4Sn", "space_group": "F-43m", "property": "Bader charges", "method": {"name": "r²SCAN, with Bader's analysis of the density", "program": "our DFT code", "known_error": "In our tests on over 100 crystals, our DFT code's and VASP's mean charges of an element differed by 0.01 e in the median, and by about 0.3 e at most, in perchlorates, where our DFT code's match a calculation with all the electrons."}, "notes": ["A Bader charge is not an oxidation state: in a salt it's usually smaller, and in an alloy it also counts how the atoms share the space.", "Our own script averages the atoms' charges, and gives any maximum of the density on a bond between two like atoms of a non-metal or metalloid to those atoms.", "Electrons between the atoms, as in an electride, count as an atom's unless the density has a maximum there.", "The values leave out spin–orbit coupling."], "structure": {"cell": {"a": 7.048}, "sites": [["Hf", "4a", 0, 0, 0], ["Cu", "16e", 0.6258, 0.6258, 0.6258], ["Sn", "4c", 0.25, 0.25, 0.25]], "relaxed_in": "r²SCAN", "starting_structure": "a calculated one from the Alexandria database"}, "values": {"mean_charges_e": {"Hf": 1.47, "Cu": -0.34, "Sn": -0.11}, "mean_basin_volumes_Å3": {"Hf": 14.7, "Cu": 13.2, "Sn": 20.2}}, "ground_state": {"method": "r²SCAN", "program": "our DFT code", "energy_above_hull_meV_per_atom": 114, "magnetic_order": "none"}, "run_times": {"this_property": ["Our DFT code, r²SCAN single point with Bader charges (6 atoms, 1,024 k-points): 35 s on 4 vCPUs (Intel Xeon)."]}}